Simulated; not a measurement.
{"formula": "GeSe2", "space_group": "I-42d", "property": "a dopant's or impurity's charge states, levels and formation energy", "of": {"defect": "Mo on Ge's site"}, "series": ["Guests on Ge's site in GeSe2 (I-42d)", "Mo on Ge's site in different crystals"], "results": {"r²SCAN+rVV10": {"method": {"name": "r²SCAN+rVV10 supercell at one k-point, searched from several starting structures in PBEsol, corrected for its size, and set against HSE06's band edges, with the energies of the states that are stable or nearly so from a larger supercell of 96 atoms", "program": "VASP 6.6.1 for the supercells and the alignment of the band edges, and our DFT code for the host's permittivities, gap in HSE06 and competing phases, with our own scripts for the search, the relaxations and the size correction", "known_error": "As it's run here, against 33 measured levels of 4d and 5d metals on a site (21 in Si or Ge), this method was 0.18 eV off on average, or 14% of the gap (35% at worst), and mostly too high, where guessing mid-gap is 26% off. Any that it didn't find in the gap (5) count as at its edge. That passed our mark. The tests of the method as it's run here weren't blind: the calculation, and our rules for which values count, were refined after results on those cases had been seen, though nothing was fitted to them. Formation energies were checked only for 8 interstitial 3d metals in Si, and were 0.43 eV (16%) from measured ones on average, and mostly too low.", "formation_energies": "They are VASP's, all shifted by under 0.01 eV, which is our DFT code's difference from it on single points at a charge of 0, each with its own elements. That is because VASP's PAW files here are lighter."}, "values": {"host_band_gap_in_HSE06_eV": 2.38, "stable_charges": [2, 1, 0, -1, -2], "transition_levels": [{"charges": "+2/+1", "above_valence_band_eV": 0.03, "below_conduction_band_eV": 2.35}, {"charges": "+1/0", "above_valence_band_eV": 0.91, "below_conduction_band_eV": 1.47}, {"charges": "0/-1", "above_valence_band_eV": 1.65, "below_conduction_band_eV": 0.73}, {"charges": "-1/-2", "above_valence_band_eV": 1.78, "below_conduction_band_eV": 0.6}], "formation_energy_with_fermi_level_at_valence_band_top_eV": {"+2": 1.19, "+1": 1.22, "0": 2.13, "-1": 3.78, "-2": 5.55, "-3": 7.97, "-4": 10.7}, "formation_energy_with_fermi_level_in_mid_gap_eV": 2.13, "growth_for_these_energies": {"favours_the_defect": "most", "chemical_potentials_from_elements_at_0_K_eV": {"Mo": -1.42, "Ge": -0.06}, "in_equilibrium_with": ["solid MoSe₂ from the Materials Project"]}, "unpaired_electrons": {"+2": 0, "+1": 1, "0": null, "-1": 1, "-2": null}, "capture_of_a_carrier": {"charge_before": 1, "captures": "electron", "zero_phonon_line_eV": 1.47, "relaxation_energy_eV": 0.24, "mean_phonon_energy_meV": 23, "huang_rhys_factor": 10.2, "classical_barrier_to_nonradiative_capture_eV": 1.57, "emission_peak_if_radiative_eV": 1.23, "emission_width_at_300_K_eV": 0.27}}, "bader_charges": {"method": "Bader's partition of r²SCAN+rVV10's density in our DFT code, on VASP's structures and spins, in units of e. They are usually much smaller than formal charges.", "by_the_cell's_charge": {"+2": {"guest": 1.32, "atom_that_it_replaces": 1.01, "nearest_neighbours": [{"element": "Se", "count": 4, "mean_charge": -0.43, "in_the_perfect_crystal": -0.5}]}, "+1": {"guest": 1.28, "atom_that_it_replaces": 1.01, "nearest_neighbours": [{"element": "Se", "count": 4, "mean_charge": -0.47, "in_the_perfect_crystal": -0.5}]}, "0": {"guest": 1.22, "atom_that_it_replaces": 1.01, "nearest_neighbours": [{"element": "Se", "count": 4, "mean_charge": -0.55, "in_the_perfect_crystal": -0.5}]}, "−1": {"guest": 1.1, "atom_that_it_replaces": 1.01, "nearest_neighbours": [{"element": "Se", "count": 4, "mean_charge": -0.56, "in_the_perfect_crystal": -0.5}]}, "−2": {"guest": 1.22, "atom_that_it_replaces": 1.01, "nearest_neighbours": [{"element": "Se", "count": 5, "mean_charge": -0.58, "in_the_perfect_crystal": -0.5}]}}}, "second_code": {"method": "Our DFT code repeated the stable states in r²SCAN+rVV10 as single points on VASP's structures and spins, with its own PAW files and its own energies of the elements. It then searched each for a lower electronic state, with the spin free and the atoms held. The structures, the band edges, any change in a larger supercell and any hydrogen-like estimate are taken from the first calculation, so those aren't checked.", "levels_above_valence_band": {"(+2/+1)": {"VASP_eV": 0.03, "dft_eV": 0.01, "difference_as_percent_of_the_gap": -0.6}, "(+1/0)": {"VASP_eV": 0.91, "dft_eV": 0.89, "difference_as_percent_of_the_gap": -0.9}, "(0/−1)": {"VASP_eV": 1.65, "dft_eV": 1.66, "difference_as_percent_of_the_gap": 0.4}, "(−1/−2)": {"VASP_eV": 1.78, "dft_eV": 1.75, "difference_as_percent_of_the_gap": -1.2}}, "formation_energy_from_the_elements_in_mid_gap": {"VASP_eV": 0.77, "dft_eV": 0.77, "difference_as_percent": 0.4}, "search_by_charge": {"+2": "It found no state more than 0.05 eV lower.", "+1": "It found no state more than 0.05 eV lower.", "0": "It found no state more than 0.05 eV lower.", "−1": "It found no state more than 0.05 eV lower.", "−2": "It found no state more than 0.05 eV lower."}}, "g0w0": {"method": "Our DFT code ran G₀W₀ from r²SCAN, without spin–orbit coupling, on the host's own cell, with a k-mesh of 4×4×4, and on the defect's closed shells, with the supercell's 48 sites and one k-point. A closed shell's quasiparticle gives the level with the atoms held, and our own code corrects that for the cell's size, taking its charge as a point. VASP's energy of the relaxation that follows is added where an electron leaves, and subtracted where one arrives. A level that takes several electrons at once is the mean of its steps. These levels weren't converged in the cell's size or checked against measurements, and a d or f level can depend strongly on the functional from which G₀W₀ starts.", "host's_gap_eV": 2.7, "levels": {"(+2/+1)": {"r²SCAN+rVV10's_level_as_percent_of_HSE06's_gap": 1, "G₀W₀'s_level_above_its_valence_band_eV": 0.12, "as_percent_of_its_gap": 4, "steps": [{"from_charge": 2, "to_charge": 1, "G₀W₀'s_level_with_the_atoms_held_eV": 0.25, "r²SCAN+rVV10's_relaxation_energy_eV": 0.13}]}}}}, "HSE06": {"method": {"name": "HSE06 supercell at one k-point, with the atoms relaxed from where r²SCAN+rVV10 left them after a search in PBEsol, and also from where the other hybrid did, and corrected for its size, with r²SCAN+rVV10's changes of energy in a larger supercell of 96 atoms", "program": "Our DFT code, after the semilocal runs in VASP 6.6.1, with our own scripts for the search, the relaxations and the size correction", "known_error": "As it's run here, against 33 measured levels of 4d and 5d metals on a site (21 in Si or Ge), this method was 0.12 eV off on average, or 10% of the gap (32% at worst), and mostly too high, where guessing mid-gap is 26% off. Any that it didn't find in the gap (6) count as at its edge. That passed our mark. The tests of the method as it's run here weren't blind: the calculation, and our rules for which values count, were refined after results on those cases had been seen, though nothing was fitted to them."}, "values": {"host_band_gap_eV": 2.45, "stable_charges": [1, 0, -1, -2], "transition_levels": [{"charges": "+1/0", "above_valence_band_eV": 0.8, "below_conduction_band_eV": 1.64}, {"charges": "0/-1", "above_valence_band_eV": 1.73, "below_conduction_band_eV": 0.72}, {"charges": "-1/-2", "above_valence_band_eV": 1.82, "below_conduction_band_eV": 0.62}], "capture_of_a_carrier": {"charge_before": 1, "captures": "electron", "zero_phonon_line_eV": 1.64, "relaxation_energy_eV": 0.3, "mean_phonon_energy_meV": 27, "huang_rhys_factor": 11.3, "classical_barrier_to_nonradiative_capture_eV": 1.48, "emission_peak_if_radiative_eV": 1.34, "emission_width_at_300_K_eV": 0.31}}}, "DD-RSH-CAM": {"method": {"name": "DD-RSH-CAM supercell at one k-point, with the atoms relaxed from where r²SCAN+rVV10 left them after a search in PBEsol, and corrected for its size, with r²SCAN+rVV10's changes of energy in a larger supercell of 96 atoms", "program": "Our DFT code, after the semilocal runs in VASP 6.6.1, with our own scripts for the search, the relaxations and the size correction", "known_error": "As it's run here, against 31 measured levels of 4d and 5d metals on a site (21 in Si or Ge), this method was 0.17 eV off on average, or 13% of the gap (32% at worst), and mostly too high, where guessing mid-gap is 25% off. Any that it didn't find in the gap (6) count as at its edge. That passed our mark. It gave no value for 2 more. The tests of the method as it's run here weren't blind: the calculation, and our rules for which values count, were refined after results on those cases had been seen, though nothing was fitted to them."}, "values": {"host_band_gap_eV": 2.85, "stable_charges": [1, 0, -1, -2, -3], "transition_levels": [{"charges": "+1/0", "above_valence_band_eV": 0.81, "below_conduction_band_eV": 2.04}, {"charges": "0/-1", "above_valence_band_eV": 1.9, "below_conduction_band_eV": 0.95}, {"charges": "-1/-2", "above_valence_band_eV": 2.2, "below_conduction_band_eV": 0.65}, {"charges": "-2/-3", "above_valence_band_eV": 2.56, "below_conduction_band_eV": 0.29}], "capture_of_a_carrier": {"charge_before": -1, "captures": "hole", "zero_phonon_line_eV": 1.9, "relaxation_energy_eV": 0.5, "mean_phonon_energy_meV": 20, "huang_rhys_factor": 25.0, "classical_barrier_to_nonradiative_capture_eV": 1.0, "emission_peak_if_radiative_eV": 1.41, "emission_width_at_300_K_eV": 0.39}}}}, "agreement": "The functionals r²SCAN+rVV10, HSE06 and DD-RSH-CAM agree that this defect can turn positive (a donor level) or negative (an acceptor level), but not on its charges: in r²SCAN+rVV10 it is stable at a charge of +2, +1, 0, −1 and −2; in HSE06 at +1, 0, −1 and −2; in DD-RSH-CAM at +1, 0, −1, −2 and −3. A level counts here however deep it is, and needn't dope the crystal. Of the levels that can be compared, (+1/0) differs most: r²SCAN+rVV10, HSE06 and DD-RSH-CAM put it 38%, 33% and 28% of the way up their gaps, and differ by 10% of the gap. These results aren't independent: the hybrids start from r²SCAN+rVV10's structures and spins, or from each other's, and try no other charge, and r²SCAN+rVV10 takes HSE06's band edges. At a charge of −1 their spins differ, with a net moment of 1 μB in r²SCAN+rVV10, 1 μB in HSE06 and 3 μB in DD-RSH-CAM. At a charge of −3 their spins differ, with a net moment of 1 μB in r²SCAN+rVV10, 3 μB in HSE06 and 3 μB in DD-RSH-CAM.", "formation_energy_from_the_elements_in_mid_gap": {"about": "The guest comes from its element at 0 K, and any atom that it replaces returns to its own, so no compound limits their chemical potentials. The Fermi level is in the middle of HSE06's gap, and each method has its own lowest charge there. The elements have r²SCAN's structures and magnetic orders in each method, but for weak moments and moves worth under 0.05 eV, and any change that r²SCAN found in a larger supercell is added in each. Unless it's noted otherwise, the r²SCAN and rev-vdW-DF2 values are VASP's, shifted by our DFT code's difference from it on single points in r²SCAN. The HSE06 value comes from the same code and supercells as its levels, with no dispersion forces. The rev-vdW-DF2 value comes from single points in VASP on r²SCAN's structures and spins, at each charge within 0.5 eV of the lowest in r²SCAN. HSE06's and rev-vdW-DF2's formation energies haven't been checked against measurements. The charge in mid-gap is 0 in r²SCAN+rVV10, 0 in HSE06, +1 in rev-vdW-DF2. HSE06's value rests on elemental Mo, and a hybrid is poorly suited to a metal with partly filled d bands.", "r²SCAN+rVV10": {"program": "VASP, shifted towards our DFT code", "charge": 0, "energy_eV": 0.77}, "HSE06": {"program": "our DFT code", "charge": 0, "energy_eV": 0.84, "by_charge_with_fermi_level_at_valence_band_top_eV": {"+1": 0.04, "0": 0.84, "−1": 2.56, "−2": 4.39}}, "rev-vdW-DF2": {"program": "VASP, shifted towards our DFT code", "charge": 1, "energy_eV": 1.01}, "agreement": {"on_the_sign": "they agree", "spread_eV": 0.24, "spread_as_percent_of_the_mean_size": 27}}, "explaining_quantities": {"about": "These are for the first supercell, and the charges that came out stable, except those whose energy is only an estimate. Each functional relaxes from the last one's structure, and stops once it's predicted to gain under 8 meV more (16 in r²SCAN, after its first step), so distances may be a few hundredths of an Å off its own minimum, or still the last one's. One k-point can split bonds that should be equal, by as much as 6% for a soft centre in a narrow gap, and so a splitting of that size doesn't show a real distortion. A guest's move off its site may be false too. Orbitals are Kohn–Sham ones at the supercell's one k-point, which misses the band edges, and count from that functional's own valence-band top with no correction for the cell's charge, so they aren't transition levels. The nearest atoms needn't all be bonded.", "host_band_edges_on_r²SCAN+rVV10's_structure_with_the_mean_potentials_aligned": {"r²SCAN+rVV10": {"valence_band_top_eV": 0.0, "conduction_band_bottom_eV": 1.8}, "HSE06": {"valence_band_top_eV": -0.28, "conduction_band_bottom_eV": 2.09}}, "host_static_permittivity_in_r²SCAN_principal_values": [9.4, 9.4, 10.5], "r²SCAN+rVV10": {"moments_and_shares": "within VASP's atomic spheres", "nearest_atoms_of_the_replaced_atom_Å": {"Se": [2.37, 2.37, 2.37, 2.37]}, "by_charge": {"+2": {"nearest_atoms_Å": {"Se": [2.34, 2.35, 2.36, 2.36]}, "guest_off_its_site_Å": 0.03, "largest_move_of_a_host_atom_Å": 0.16, "the_cell's_moment_μB": 0, "highest_filled_orbital": {"eV": -0.2, "percent_on_the_guest": 1}, "lowest_empty_orbital": {"eV": 0.31, "percent_on_the_guest": 48}}, "+1": {"nearest_atoms_Å": {"Se": [2.37, 2.37, 2.37, 2.37]}, "guest_off_its_site_Å": 0.02, "largest_move_of_a_host_atom_Å": 0.11, "the_cell's_moment_μB": 1, "moment_on_the_guest_μB": 0.79, "highest_filled_orbital": {"eV": 0.06, "percent_on_the_guest": 35}, "lowest_empty_orbital": {"eV": 0.87, "percent_on_the_guest": 58}}, "0": {"is_settled": false, "nearest_atoms_Å": {"Se": [2.42, 2.42, 2.42, 2.42]}, "guest_off_its_site_Å": 0.01, "largest_move_of_a_host_atom_Å": 0.08, "the_cell's_moment_μB": 2, "moment_on_the_guest_μB": 1.51, "highest_filled_orbital": {"eV": 0.67, "percent_on_the_guest": 52}, "lowest_empty_orbital": {"eV": 1.36, "percent_on_the_guest": 53}}, "-1": {"nearest_atoms_Å": {"Se": [2.4, 2.4, 2.4, 2.41]}, "guest_off_its_site_Å": 0.01, "largest_move_of_a_host_atom_Å": 0.12, "the_cell's_moment_μB": 1, "moment_on_the_guest_μB": 0.81, "highest_filled_orbital": {"eV": 1.15, "percent_on_the_guest": 55}, "lowest_empty_orbital": {"eV": 1.97, "percent_on_the_guest": 28}}, "-2": {"is_settled": false, "nearest_atoms_Å": {"Se": [2.41, 2.5, 2.5, 2.51, 2.57]}, "guest_off_its_site_Å": 0.47, "largest_move_of_a_host_atom_Å": 1.26, "the_cell's_moment_μB": 2, "moment_on_the_guest_μB": 1.51, "highest_filled_orbital": {"eV": 0.76, "percent_on_the_guest": 42}, "lowest_empty_orbital": {"eV": 1.56, "percent_on_the_guest": 54}}}}, "HSE06": {"moments_and_shares": "Hirshfeld's and Voronoi's, in our DFT code", "nearest_atoms_of_the_replaced_atom_Å": {"Se": [2.36, 2.36, 2.36, 2.36]}, "by_charge": {"+1": {"nearest_atoms_Å": {"Se": [2.34, 2.34, 2.34, 2.34]}, "guest_off_its_site_Å": 0.02, "largest_move_of_a_host_atom_Å": 0.1, "the_cell's_moment_μB": 1, "moment_on_the_guest_μB": 0.78, "highest_filled_orbital": {"eV": -0.03, "percent_on_the_guest": 18}, "lowest_empty_orbital": {"eV": 1.43, "percent_on_the_guest": 43}}, "0": {"nearest_atoms_Å": {"Se": [2.4, 2.4, 2.4, 2.4]}, "guest_off_its_site_Å": 0.01, "largest_move_of_a_host_atom_Å": 0.09, "the_cell's_moment_μB": 2, "moment_on_the_guest_μB": 1.52, "highest_filled_orbital": {"eV": 0.54, "percent_on_the_guest": 32}, "lowest_empty_orbital": {"eV": 1.95, "percent_on_the_guest": 40}}, "-1": {"nearest_atoms_Å": {"Se": [2.39, 2.39, 2.4, 2.4]}, "guest_off_its_site_Å": 0.01, "largest_move_of_a_host_atom_Å": 0.11, "the_cell's_moment_μB": 1, "moment_on_the_guest_μB": 0.8, "highest_filled_orbital": {"eV": 1.2, "percent_on_the_guest": 47}, "lowest_empty_orbital": {"eV": 2.64, "percent_on_the_guest": 20}}, "-2": {"nearest_atoms_Å": {"Se": [2.4, 2.48, 2.49, 2.49, 2.55]}, "guest_off_its_site_Å": 0.48, "largest_move_of_a_host_atom_Å": 1.29, "the_cell's_moment_μB": 2, "moment_on_the_guest_μB": 1.53, "highest_filled_orbital": {"eV": 0.72, "percent_on_the_guest": 26}, "lowest_empty_orbital": {"eV": 2.15, "percent_on_the_guest": 40}}}}, "DD-RSH-CAM": {"moments_and_shares": "Hirshfeld's and Voronoi's, in our DFT code", "nearest_atoms_of_the_replaced_atom_Å": {"Se": [2.36, 2.36, 2.36, 2.36]}, "by_charge": {"+1": {"nearest_atoms_Å": {"Se": [2.34, 2.34, 2.34, 2.34]}, "guest_off_its_site_Å": 0.02, "largest_move_of_a_host_atom_Å": 0.1, "the_cell's_moment_μB": 1, "moment_on_the_guest_μB": 0.89, "highest_filled_orbital": {"eV": -0.11, "percent_on_the_guest": 11}, "lowest_empty_orbital": {"eV": 1.71, "percent_on_the_guest": 42}}, "0": {"nearest_atoms_Å": {"Se": [2.4, 2.4, 2.4, 2.4]}, "guest_off_its_site_Å": 0.01, "largest_move_of_a_host_atom_Å": 0.08, "the_cell's_moment_μB": 2, "moment_on_the_guest_μB": 1.62, "highest_filled_orbital": {"eV": 0.38, "percent_on_the_guest": 24}, "lowest_empty_orbital": {"eV": 2.44, "percent_on_the_guest": 38}}, "-1": {"nearest_atoms_Å": {"Se": [2.46, 2.46, 2.5, 2.5]}, "guest_off_its_site_Å": 0.29, "largest_move_of_a_host_atom_Å": 0.39, "the_cell's_moment_μB": 3, "moment_on_the_guest_μB": 2.4, "highest_filled_orbital": {"eV": 0.96, "percent_on_the_guest": 33}, "lowest_empty_orbital": {"eV": 2.95, "percent_on_the_guest": 20}}, "-2": {"nearest_atoms_Å": {"Se": [2.41, 2.48, 2.49, 2.5, 2.56]}, "guest_off_its_site_Å": 0.48, "largest_move_of_a_host_atom_Å": 1.28, "the_cell's_moment_μB": 2, "moment_on_the_guest_μB": 1.69, "highest_filled_orbital": {"eV": 0.63, "percent_on_the_guest": 18}, "lowest_empty_orbital": {"eV": 2.43, "percent_on_the_guest": 40}}, "-3": {"nearest_atoms_Å": {"Se": [2.51, 2.53, 2.56, 2.57, 2.58]}, "guest_off_its_site_Å": 0.54, "largest_move_of_a_host_atom_Å": 1.16, "the_cell's_moment_μB": 3, "moment_on_the_guest_μB": 2.4, "highest_filled_orbital": {"eV": 1.15, "percent_on_the_guest": 21}, "lowest_empty_orbital": {"eV": 3.05, "percent_on_the_guest": 12}}}}}, "structure": {"host": {"relaxed_in": "r²SCAN+rVV10", "relaxed_by": "our DFT code", "cell": {"a": 5.793, "c": 9.642}, "sites": [["Ge", "4a", 0, 0, 0], ["Se", "8d", 0.2477, 0.25, 0.125]], "starting_structure": "a calculated one from the Materials Project"}, "defect_in_r²SCAN+rVV10": {"supercell_vectors_Å": [[-11.586, 0.0, 0.0], [0.0, -11.586, 0.0], [-5.793, -5.793, 9.642]], "the_16_nearest_atoms_from_the_guest_by_charge_Å": {"+2": [["Se", 1.46, -1.38, -1.21], ["Se", -1.42, -1.44, 1.2], ["Se", 1.39, 1.49, 1.18], ["Se", -1.45, 1.41, -1.21], ["Ge", 0.04, -3.0, 2.46], ["Ge", -0.08, 2.99, 2.48], ["Ge", -2.99, -0.04, -2.48], ["Ge", 2.98, 0.08, -2.53], ["Se", 1.4, -1.46, 3.62], ["Se", -1.44, 1.46, 3.63], ["Se", -1.47, -1.4, -3.66], ["Se", 1.44, 1.44, -3.69], ["Se", 1.44, -4.33, 1.14], ["Se", 4.32, -1.43, 1.19], ["Se", 4.32, 1.47, -1.18], ["Se", -4.33, -1.45, -1.17]], "+1": [["Se", 1.43, -1.39, -1.27], ["Se", -1.43, 1.42, -1.24], ["Se", 1.41, 1.44, 1.26], ["Se", -1.42, -1.44, 1.24], ["Ge", 0.03, -2.98, 2.45], ["Ge", -2.98, -0.01, -2.45], ["Ge", -0.04, 2.99, 2.46], ["Ge", 2.98, 0.05, -2.47], ["Se", 1.43, -1.47, 3.62], ["Se", -1.48, -1.41, -3.64], ["Se", -1.43, 1.48, 3.63], ["Se", 1.47, 1.44, -3.66], ["Se", -1.43, -4.32, -1.23], ["Se", 4.33, -1.42, 1.21], ["Se", 1.45, -4.34, 1.16], ["Se", 1.43, 4.33, -1.23]], "0, not settled": [["Se", -1.51, 1.48, -1.17], ["Se", 1.52, -1.45, -1.21], ["Se", -1.48, -1.51, 1.18], ["Se", 1.47, 1.52, 1.18], ["Ge", -0.04, -2.94, 2.42], ["Ge", 0.03, 2.95, 2.43], ["Ge", -2.94, 0.06, -2.44], ["Ge", 2.95, -0.01, -2.45], ["Se", 1.43, -1.46, 3.56], ["Se", -1.46, -1.4, -3.59], ["Se", -1.42, 1.47, 3.59], ["Se", 1.46, 1.44, -3.6], ["Se", 1.43, -4.35, 1.2], ["Se", 4.35, -1.43, 1.21], ["Se", -4.35, -1.41, -1.22], ["Se", -1.44, -4.34, -1.23]], "-1": [["Se", 1.49, 1.48, 1.16], ["Se", 1.47, -1.46, -1.21], ["Se", -1.5, 1.51, -1.13], ["Se", -1.48, -1.5, 1.17], ["Ge", -2.93, 0.1, -2.41], ["Ge", -0.06, -2.95, 2.41], ["Ge", 0.09, 2.95, 2.42], ["Ge", 2.98, -0.07, -2.41], ["Se", 1.44, -1.47, 3.54], ["Se", -1.47, -1.41, -3.56], ["Se", -1.41, 1.48, 3.57], ["Se", 1.5, 1.44, -3.56], ["Se", 1.44, -4.35, 1.2], ["Se", -1.43, -4.35, -1.23], ["Se", -4.34, 1.44, 1.24], ["Se", -4.36, -1.41, -1.23]], "-2, not settled": [["Se", 1.22, 1.43, 1.5], ["Se", 1.64, -1.87, -0.25], ["Se", 0.66, 0.73, -2.3], ["Se", -1.53, -1.44, 1.38], ["Se", -2.06, 1.43, -0.56], ["Ge", 2.64, -0.45, -1.81], ["Ge", -3.19, 0.02, -2.02], ["Se", -1.71, -1.47, -3.2], ["Ge", -0.23, 2.84, 2.75], ["Ge", -0.31, -2.96, 2.72], ["Se", 1.27, -1.54, 3.86], ["Se", 4.09, 1.24, -0.9], ["Se", -1.68, 1.36, 3.9], ["Se", 1.26, 4.31, -0.92], ["Se", -1.63, -4.4, -0.85], ["Se", 4.25, -1.46, 1.72]]}}}, "notes": {"on all the methods": ["Charges from +2 to −4 were calculated, in a supercell of 48 atoms whose images lie 11.6 Å apart. There, at one mean-value k-point, away from Γ, VASP relaxed 102 defect structures with PBEsol, and then, with r²SCAN+rVV10, the best at each charge that the defect held. A relaxation stops, often at its first step in the second functional, once it is predicted to gain under 4 meV more in the first or 8 meV in the second (16 after its first step), and that gain is counted. One that runs out of steps may have up to 50 meV left. The size correction (after Kumagai and Oba) uses a static permittivity of 9.4 to 10.5 by axis. Of the structures in PBEsol, 60 began from random distortions, at charges of +2, +1, 0, −1, −2, −3 and −4, and four of these came to no usable end. Where PBEsol left other forms near the best there, the lowest few were relaxed in r²SCAN+rVV10 too. Last, six in PBEsol began from the best structure of a nearby charge. That stage, with its finds carried to nearby charges, lowered the first supercell's own state by 0.06 eV at −2 and 0.17 eV at −3. Since the first supercell's size can decide between close structures, one more of them, at a charge of −1, was relaxed in r²SCAN+rVV10 in a larger one too. For the charge −1 such a structure lies 0.17 eV (7% of HSE06's gap) below the earlier choice there, and 0.10 eV below it in the first supercell. It takes that one's place in both cells. A structure that was replaced didn't go on to the hybrids, in which it could be the lower.", "Only the nearest neighbours are listed, so longer bonds may be left out.", "Every value leaves out spin–orbit coupling, which in r²SCAN+rVV10 narrows the host's gap by 0.06 eV (4%).", "The host was relaxed with its symmetry kept. On a coarser k-mesh that both codes took, VASP's gap with the supercell's PAW files differs from our DFT code's in HSE06 by +0.000 eV (+0.0%), and in DD-RSH-CAM by −0.019 eV (−0.7%).", "DD-RSH-CAM's share of exact exchange comes from the electronic permittivity in r²SCAN, and wasn't made self-consistent. Fitted to the screening in the random-phase approximation on r²SCAN's bands, its inverse range is 1.19 Å⁻¹.", "The search can still miss a lower structure. In 91 settled defects of a random sample, twelve further random starting structures at each charge that they held lowered the least energy at some Fermi level by over 0.1 eV in 11, in r²SCAN's first supercell. The median of those falls was 0.4 eV (17% of the gap), and the largest 1.9 eV. Counting unstable charges too, 27 of 424 states fell by over 0.1 eV. This record's values include no such further random structures.", "At a charge of −2 and −3, the stage with random starts replaced the search's earlier state, for a gain of under 0.5 eV. That earlier state didn't go on to any larger supercell or hybrid, where it could be the lower. ", "To scale any error here, 0.1 eV is 4.2% of this crystal's gap in HSE06. The tests and other runs of ours that the methods' notes cite mostly used earlier builds of the programs."], "on r²SCAN+rVV10": ["Aligned by the mean electrostatic potential, HSE06's valence-band top lies 0.28 eV below r²SCAN+rVV10's, and its conduction-band bottom 0.29 eV above r²SCAN+rVV10's, whose gap is 1.80 eV with the supercell's settings. Unless it is said below, a deep level stays put while those edges move, so its depth changes by that edge's shift.", "With r²SCAN+rVV10, VASP also relaxed the states that are stable or nearly so in a larger supercell, of 96 atoms whose images lie 15.1 Å apart, and corrected them likewise. That changed their energies by −0.04 eV at +2, −0.04 eV at +1, −0.02 eV at 0, −0.05 eV at −1, 0.00 eV at −2 and +0.09 eV at −3. The results include those changes, while the structures and the relaxation that follows a capture are the first cell's. Any other charge takes the change of the nearest one that was repeated, or of that one's earlier structure where the larger cell chose another. Counting from the valence-band top, and with the structures that the larger cell chose, the first cell alone gave (+2/+1) at 0.03 eV; (+1/0) at 0.89 eV; (0/−1) at 1.67 eV; (−1/−2) at 1.73 eV; (−2/−3) at 2.33 eV.", "At a charge of +2, it has 4 Se at 2.35 Å, where Ge had 4 Se at 2.37 Å. At a charge of +1, with one unpaired electron and 71% of the atoms' spin on one Mo, it has 4 Se at 2.37 Å, where Ge had 4 Se at 2.37 Å. At a charge of 0, with two unpaired electrons and 87% of the atoms' spin on one Mo, it has 4 Se at 2.42 Å, where Ge had 4 Se at 2.37 Å. At a charge of −1, with one unpaired electron and 88% of the atoms' spin on one Mo, it has 4 Se at 2.40 Å, where Ge had 4 Se at 2.37 Å. At a charge of −2, with two unpaired electrons and 78% of the atoms' spin on one Mo, it has 5 Se at 2.41 to 2.57 Å, where Ge had 4 Se at 2.37 Å, and lies 0.5 Å off the site, and one Se atom has moved 1.3 Å towards the defect's site.", "At a charge of +1 the defect can capture an electron from the conduction-band bottom, which frees 1.47 eV. The atoms then move, by 3.2 amu^½ Å in mass-weighted distance, and give 0.24 eV to phonons, so the emission peaks at 1.23 eV. Of that relaxation, 0.07 eV is the correction for the cell's size, mostly for the ions' polarisation beyond it. The motion and its forces are only those within the cell. By the forces that set off that motion, the phonons' mean energy is 23 meV, and so the Huang–Rhys factor is 10. That makes the band 0.18 eV wide at half its height in the cold, and 0.27 eV at 300 K. The two states' parabolas cross 1.6 eV up, which is the classical barrier to capture without light. Any error in HSE06's gap passes into these energies. Stiff modes rule the phonons' mean energy, so the Huang–Rhys factor is a lower bound. This isn't the light of a transition within Mo's own d or f shells, which wasn't calculated. In our tests of an earlier version of this method in GaN, emission peaks were 0.15 to 0.9 eV too low, or 4 to 26% of its gap.", "At a charge of −4 at least one starting structure didn't settle, or moved atoms too far out for this cell, and is left out. Where Mo has a partly filled d or f shell, its levels are less sure, since r²SCAN misplaces such a shell. The spin isn't settled, since in the first supercell, with no unpaired electrons the charge of 0 lies only about 0.04 eV higher than with two; and with no unpaired electrons the charge of −2 lies only about 0.10 eV higher than with two. That near the valence-band top, and at so high a charge, (+2/+1) may not lie in the gap at all, given the error of the correction for the cell's size.", "The size correction reaches 1.6 eV in the first supercell, so the energy at a charge of −4 is less sure. The level (+2/+1) lies inside r²SCAN's own valence band, and would leave the gap if it moved with that edge to HSE06's. The charge −1 is stable by only 0.06 eV, which is within this method's error, so it may not be stable at all.", "The chemical potentials rest on energies at 0 K in r²SCAN+rVV10, by our DFT code, of the elements, the host and any competing phases, each relaxed within its symmetry and searched for lower magnetic states in small cells. Those phases were picked from lists of known and predicted crystals by earlier calculations and learned potentials' estimates, so one may have been missed. Unmeasured cells that seem to be only the host with a little of the guest weren't counted.", "The formation energy depends only on the difference between the two chemical potentials, and other pairs may give the same."], "on HSE06": ["Our DFT code then relaxed the perfect cell and 13 of the defect's structures in HSE06, on the same lattice but without dispersion forces. The perfect cell's atoms moved by up to 0.02 Å, which gained 0.05 eV, and the defect's structures were given the same moves beforehand. The valence-band top and the gap of 2.44 eV are HSE06's by our DFT code for the crystal's own cell, whose atoms were relaxed likewise, but on a k-mesh and with its symmetry kept. That widened the gap by 0.07 eV.", "At each structure's end our DFT code searched for a lower electronic state, with the net spin free. The atoms were held in that search, so it can miss a state that is lower only once they have moved. For the states that count it found none more than 0.03 eV lower.", "At a charge of −1 the defect was also relaxed from the structure and spin that it has in DD-RSH-CAM, which gave no clearly lower state that it holds tightly.", "With r²SCAN+rVV10, VASP also relaxed the states that are stable or nearly so in a larger supercell, of 96 atoms whose images lie 15.1 Å apart, and corrected them likewise. That changed their energies by −0.04 eV at +2, −0.04 eV at +1, −0.02 eV at 0, −0.05 eV at −1, 0.00 eV at −2 and +0.09 eV at −3. HSE06 wasn't run in that cell, and its energies at those charges are given the same changes. Any other charge takes the change of the nearest one that was repeated, or of that one's earlier structure where the larger cell chose another.", "As the Fermi level rises through the gap, the defect's charge goes from +1 to 0, then −1, then −2. (+1/0) lies 0.80 eV above the valence-band top and 1.64 eV below the conduction-band bottom. (0/−1) lies 1.73 eV above the valence-band top and 0.72 eV below the conduction-band bottom. (−1/−2) lies 1.82 eV above the valence-band top and 0.62 eV below the conduction-band bottom.", "Counting from the valence-band top, the study from r²SCAN+rVV10's energies, in HSE06's gap of 2.38 eV on r²SCAN's structure, has (+2/+1) at 0.03 eV; (+1/0) at 0.91 eV; (0/−1) at 1.65 eV; (−1/−2) at 1.78 eV.", "At a charge of +1, with one unpaired electron and 74% of the atoms' spin on one Mo, it has 4 Se at 2.34 Å, where Ge had 4 Se at 2.36 Å. At a charge of 0, with two unpaired electrons and 76% of the atoms' spin on one Mo, it has 4 Se at 2.40 Å, where Ge had 4 Se at 2.36 Å. At a charge of −1, with one unpaired electron and 77% of the atoms' spin on one Mo, it has 4 Se at 2.40 Å, where Ge had 4 Se at 2.36 Å. At a charge of −2, with two unpaired electrons and 73% of the atoms' spin on one Mo, it has 5 Se at 2.40 to 2.55 Å, where Ge had 4 Se at 2.36 Å, and lies 0.5 Å off the site, and one Se atom has moved 1.3 Å towards the defect's site.", "The defect's own relaxation in HSE06 gained 0.03 eV at +2, 0.02 eV at +1, 0.01 eV at 0, 0.02 eV at −1, 0.02 eV at −2, 0.03 eV at −3 and 0.03 eV at −4.", "At a charge of +1 the defect can capture an electron from the conduction-band bottom, which frees 1.64 eV. The atoms then move, by 3.2 amu^½ Å in mass-weighted distance, and give 0.30 eV to phonons, so the emission peaks at 1.34 eV. Of that relaxation, 0.07 eV is the correction for the cell's size, mostly for the ions' polarisation beyond it. The motion and its forces are only those within the cell. By the forces that set off that motion, the phonons' mean energy is 27 meV, and so the Huang–Rhys factor is 11. That makes the band 0.21 eV wide at half its height in the cold, and 0.31 eV at 300 K. The two states' parabolas cross 1.5 eV up, which is the classical barrier to capture without light. Any error in HSE06's gap passes into these energies. Stiff modes rule the phonons' mean energy, so the Huang–Rhys factor is a lower bound. This isn't the light of a transition within Mo's own d or f shells, which wasn't calculated. This hybrid's light, as it's calculated here, wasn't checked against measurement.", "At a charge of −4 at least one starting structure didn't settle, or moved atoms too far out for this cell, and is left out. Where Mo has a partly filled d or f shell, its levels are less sure, since its starting structures and spins come from semilocal functionals, and a hybrid too can misplace such a shell.", "The charge −1 is stable by only 0.05 eV, which is within this method's error, so it may not be stable at all. HSE06 often makes so wide a gap too narrow, by a few tenths of an eV or, in the widest, by over 2 eV, so levels may lie further from one edge or both than is given, and one just inside the true gap may be missed."], "on DD-RSH-CAM": ["Our DFT code then relaxed the perfect cell and twelve of the defect's structures in DD-RSH-CAM, on the same lattice but without dispersion forces. The perfect cell's atoms moved by up to 0.02 Å, which gained 0.07 eV, and the defect's structures were given the same moves beforehand. The valence-band top and the gap of 2.85 eV are DD-RSH-CAM's by our DFT code for the crystal's own cell, whose atoms were relaxed likewise, but on a k-mesh and with its symmetry kept. That widened the gap by 0.09 eV. DD-RSH-CAM's share of exact exchange falls from 100% at short range to 14% at long range, which is the inverse of the crystal's electronic permittivity, and is half way between at 0.4 Å.", "At each structure's end our DFT code searched for a lower electronic state, with the net spin free. The atoms were held in that search, so it can miss a state that is lower only once they have moved. At a charge of −3 the state that counts is that search's, with three unpaired electrons, and lies 0.42 eV below the state with one unpaired electron from which the search began, which is part of its gain on relaxing.", "With r²SCAN+rVV10, VASP also relaxed the states that are stable or nearly so in a larger supercell, of 96 atoms whose images lie 15.1 Å apart, and corrected them likewise. That changed their energies by −0.04 eV at +2, −0.04 eV at +1, −0.02 eV at 0, −0.05 eV at −1, 0.00 eV at −2 and +0.09 eV at −3. DD-RSH-CAM wasn't run in that cell, and its energies at those charges are given the same changes. Any other charge takes the change of the nearest one that was repeated, or of that one's earlier structure where the larger cell chose another.", "As the Fermi level rises through the gap, the defect's charge goes from +1 to 0, then −1, then −2, then −3. (+1/0) lies 0.81 eV above the valence-band top and 2.04 eV below the conduction-band bottom. (0/−1) lies 1.90 eV above the valence-band top and 0.95 eV below the conduction-band bottom. (−1/−2) lies 2.20 eV above the valence-band top and 0.65 eV below the conduction-band bottom. (−2/−3) lies 2.56 eV above the valence-band top and 0.29 eV below the conduction-band bottom.", "Counting from the valence-band top, the study from r²SCAN+rVV10's energies, in HSE06's gap of 2.4 eV, has (+2/+1) at 0.03 eV; (+1/0) at 0.91 eV; (0/−1) at 1.65 eV; (−1/−2) at 1.78 eV. That puts (+2/+1) 2.35 eV, (+1/0) 1.47 eV, (0/−1) 0.72 eV and (−1/−2) 0.60 eV below HSE06's conduction-band bottom.", "At a charge of +1, with one unpaired electron and 74% of the atoms' spin on one Mo, it has 4 Se at 2.34 Å, where Ge had 4 Se at 2.36 Å. At a charge of 0, with two unpaired electrons and 81% of the atoms' spin on one Mo, it has 4 Se at 2.40 Å, where Ge had 4 Se at 2.36 Å. At a charge of −1, with three unpaired electrons and 80% of the atoms' spin on one Mo, it has 4 Se at 2.46 to 2.50 Å, where Ge had 4 Se at 2.36 Å, and lies 0.3 Å off the site. At a charge of −2, with two unpaired electrons and 77% of the atoms' spin on one Mo, it has 5 Se at 2.41 to 2.56 Å, where Ge had 4 Se at 2.36 Å, and lies 0.5 Å off the site, and one Se atom has moved 1.3 Å towards the defect's site. At a charge of −3, with three unpaired electrons and 80% of the atoms' spin on one Mo, it has 5 Se at 2.51 to 2.58 Å, where Ge had 4 Se at 2.36 Å, and lies 0.5 Å off the site, and one Se atom has moved 1.2 Å towards the defect's site.", "The defect's own relaxation in DD-RSH-CAM gained 0.04 eV at +2, 0.02 eV at +1, 0.01 eV at 0, 0.04 eV at −1, 0.02 eV at −2, 0.47 eV at −3 and 0.03 eV at −4.", "At a charge of −1 the defect can capture a hole from the valence-band top, which frees 1.90 eV. The atoms then move, by 6.1 amu^½ Å in mass-weighted distance, and give 0.50 eV to phonons, so the emission peaks at 1.41 eV. Of that relaxation, 0.07 eV is the correction for the cell's size, mostly for the ions' polarisation beyond it. The motion and its forces are only those within the cell. By the forces that set off that motion, the phonons' mean energy is 20 meV, and so the Huang–Rhys factor is 25. That makes the band 0.23 eV wide at half its height in the cold, and 0.39 eV at 300 K. The two states' parabolas cross 1.00 eV up, which is the classical barrier to capture without light. Any error in DD-RSH-CAM's gap passes into these energies. Stiff modes rule the phonons' mean energy, so the Huang–Rhys factor is a lower bound. This isn't the light of a transition within Mo's own d or f shells, which wasn't calculated. This hybrid's light, as it's calculated here, wasn't checked against measurement.", "At a charge of −4 at least one starting structure didn't settle, or moved atoms too far out for this cell, and is left out. Where Mo has a partly filled d or f shell, its levels are less sure, since its starting structures and spins come from semilocal functionals, and a hybrid too can misplace such a shell. That near the conduction-band bottom, and at so high a charge, (−2/−3) may not lie in the gap at all, given the error of the correction for the cell's size."]}, "run_times": ["HSE06 single point, with a search for lower states, in our DFT code, 2 runs (48 atoms): 146 to 227 s each on 8 vCPUs (AMD EPYC).", "HSE06 relaxation, with a search for lower states, in our DFT code, 14 runs (48 atoms): 101 to 2,177 s each on 8 vCPUs (AMD EPYC, Intel Xeon).", "HSE06 band edges of the host in our DFT code (6 atoms): 10 s on 16 vCPUs (AMD EPYC).", "HSE06 relaxation of the host's own cell in our DFT code (6 atoms): 11 s on 8 vCPUs (AMD EPYC).", "HSE06 band edges of the host in our DFT code (6 atoms): 81 s on 8 vCPUs (Intel Xeon).", "DD-RSH-CAM single point, with a search for lower states, in our DFT code, 2 runs (48 atoms): 196 to 1,446 s each on 8 vCPUs (AMD EPYC, Intel Xeon).", "DD-RSH-CAM relaxation, with a search for lower states, in our DFT code, 14 runs (48 atoms): 168 to 3,169 s each on 8 vCPUs (AMD EPYC, Intel Xeon).", "DD-RSH-CAM band edges of the host in our DFT code (6 atoms): 13 s on 16 vCPUs (AMD EPYC).", "DD-RSH-CAM relaxation of the host's own cell in our DFT code (6 atoms): 17 s on 8 vCPUs (AMD EPYC).", "DD-RSH-CAM band edges of the host in our DFT code (6 atoms): 32 s on 8 vCPUs (Intel Xeon).", "HSE06 single point of a reference in our DFT code, 2 runs (1 to 2 atoms): 11 to 16 s each on 8 vCPUs (AMD EPYC).", "r²SCAN+rVV10 single point, with a search for lower states, in our DFT code, 6 runs (48 atoms): 47 to 141 s each on 8 vCPUs (AMD EPYC, Intel Xeon).", "r²SCAN+rVV10 single point of a reference in our DFT code, 2 runs (1 to 2 atoms): 3 to 4 s each on 8 vCPUs (AMD EPYC).", "G₀W₀ of the host in our DFT code (6 atoms): 13 s on 16 vCPUs (AMD EPYC).", "G₀W₀ of a doped supercell in our DFT code (48 atoms): 99 s on 16 vCPUs (Intel Xeon)."]}